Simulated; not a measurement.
{"film": "amorphous In–Ga–Zn oxide (In:Ga:Zn = 1:1:4)", "defect": "one added F", "series": "Added F atoms in amorphous In–Ga–Zn oxide (In:Ga:Zn = 1:1:4), from site to site", "method": "Plane-wave PAW DFT in our DFT code, at the one k-point (¼, ¼, ¼) and at the film's own fixed lattice. r²SCAN found the structures, with the middle of a smooth cutoff at 330 eV in the searches and then at 540 eV. HSE06, DD-PBE0 and HISS are single points at those structures, at 510 eV. DD-PBE0 has 1/ε∞ = 0.272 of exact exchange, by the film's calculated ε∞, and HISS is a double range-separated hybrid. An even number of electrons was relaxed without spin, and then tested for a lower magnetic state in r²SCAN, but not in the hybrids. \"HSE06, relaxed\" is no single point, but has each structure converged again in HSE06. At each charge DFT relaxed starting structures about the site. Where a first round of those gave a form of the wanted sort, with an even number of electrons, a learned potential proposed more. The lowest form of that sort was taken, which needn't be the lowest in the cell. Where hops were searched, it then settled, step by step, into any lower minimum that it reaches with its charge kept, either over less than 0.2 eV or, if that minimum is no hop away, by a way no higher than its lowest hop. The film wasn't annealed about it. Only the ion F⁻ was searched, between the film's atoms or in the place of an O that it pushes out. The first starts lay within about 3.5 Å of the chosen O, and were followed wherever they relaxed to. A formation energy has the Fermi level at the same method's conduction edge, counts F from ½F₂ at rest, and has Kumagai and Oba's correction for a charge's images. The edges are from a 2×2×2 mesh through Γ. Electrons that spread over more than a quarter of the atoms are the band's, and give no value. Atoms' charges and spins, lengths and harmonic wavenumbers are r²SCAN's, the last with all but the defect's own atoms held. A free energy adds the ideal gases, those atoms' modes and an O₂'s spin states, less the chosen O's three modes for each O of the film that those atoms include or replace, and no other change in the film's vibrations or edges. To see whether the glass itself had relaxed, each of r²SCAN's forms was undone and relaxed, which can miss a gain. A form one hop away wasn't, and may include one. It's the end of a hop that was recorded, and others may end lower. In, Ga and Zn count as bonded to O, F or N within 2.65, 2.35 and 2.5 Å, and to Cl within 0.35 more. Two anions are bonded within 2.1 Å, or 2.3 with Cl. A metal's count of O leaves out an added O₂. Its bond to O is broken or made if it passes that length by 0.15 Å on both sides. Coordinates are in Å from the middle of the defect's anions, or from the O that has most of a lone hole, as are a form's distances to the chosen site and to other forms. The film's change leaves out any atom that is added or taken out, with its bonds.", "film's_making": "The film is modelled by 6 cubic, periodic and stoichiometric cells of 156 atoms, with no surface and no hydrogen of their own. A learned potential cooled each from a melt, at 10 K/ps from 1,900 to 700 K, at no pressure. 2 more of this film's cells were dropped for beginning to crystallise. r²SCAN relaxed the cells to zero pressure, though a cube keeps a shear stress of about 1 GPa, and aged them: it put a vacancy (neutral, and +2) or a proton at each O, or a hydride beside each metal atom, relaxed, undid that and relaxed again, and kept any form that was over 0.04 eV lower with no O–O or metal–metal bond. A wider search can still find lower ones. A sputtered or ALD film isn't made so, and its structure may differ.", "known_errors": "At 30 sites of ten such defects in three compositions, r²SCAN's search was repeated with up to twice the starts and other random shakes. Of their 55 forms, 51 kept their energy within 0.05 eV. The other four differed by 0.3 to 0.5 eV (20 to 35% of r²SCAN's mean gap), two each way, so a search can miss a lower form. In cells four times as large, relaxed again in r²SCAN at the lower cutoff and with no new search, 55 formation energies moved by 0.13 eV, and 39 levels by 0.12 (root mean squares; both about 9% of that gap). Those of charged added O, of two holes and of two trapped electrons moved by up to 0.5. At the same structures, 16 r²SCAN levels differed in VASP by 0.04 eV, and 47 formation energies by 0.08 (root mean squares; 3 and 6% of that gap).", "lab_check": "No energy or level of this defect in an amorphous film was compared with a measurement, so those and their trends with composition are unchecked. In crystals, the enthalpies of making ZnF₂ and GaF₃ from their metals' oxides and F₂, with O₂ given off, were compared with measured ones, at 298 K and with r²SCAN's harmonic modes. HSE06's were 2.5% off (0.05 eV for each F; a root mean square), within our bar of 0.2 eV, r²SCAN's and DD-PBE0's 3%, and HISS's 6%. HSE06's gap of amorphous InGaZnO₄ is 21% under measured ones, and DD-PBE0's and HISS's are 8 to 9% over.", "cell": {"atoms": "In12 Ga12 Zn48 O84", "side_Å": 12.55, "film's_density_g/cm³": 5.7}, "site": "cell 5, site 98, an O that was chosen at random, apart from its cell's others", "cell's_gap_eV": {"r²SCAN": 1.16, "HSE06": 2.33, "DD-PBE0": 3.24, "HISS": 3.21, "HSE06, relaxed": 2.36}, "calculated_static_permittivity_in_the_correction": 12.2, "charges": [{"charge": "−1", "starting_structures": "45", "it_is": "a fluoride ion", "its_anions": [{"atom": "F", "its_metals_(and_how_many_O_each_has)": "Zn at 2.07 Å (3 O), In at 2.16 Å (5 O), Zn at 2.48 Å (4 O)", "Bader_charge_e": -0.8}], "from_the_chosen_site_Å": 2.66, "film's_change": {"furthest_move": "O by 0.83 Å", "move_over_0.5_Å": "1 O", "bonds_broken": "1 In–O", "bonds_made": "2 Zn–O"}, "atoms_within_3.5_Å_xyz": "F 0.00 0.00 0.00; Zn 0.49 -1.39 1.45; In -1.74 -0.04 -1.28; Zn 2.04 -0.95 -1.03; O 1.39 -2.36 0.09; O -2.64 1.06 0.38; O -1.00 -0.86 2.59; O -1.18 -2.16 -1.56; O 1.18 -0.45 -2.67; O -1.32 2.05 -1.72; O 1.87 -0.51 2.68; O 3.47 -0.18 0.00", "its_own_atoms'_wavenumbers_cm⁻¹": [355, 230, 193], "formation_energy_eV": {"r²SCAN": -3.38, "HSE06": -3.41, "DD-PBE0": -3.84, "HISS": -4.03, "HSE06, relaxed": -3.43}, "of_which_the_images'_correction_in_r²SCAN_eV": 0.11, "to_add_for_a_free_energy_eV": {"against": "1 bar of F₂", "100 °C": 0.32, "250 °C": 0.43}}], "note_on_the_runs": "A run of rough relaxations has up to four, with the time of all and the steps of the longest.", "run_times": ["rough r²SCAN relaxations of a search, in our DFT code, 13 runs (156 to 157 atoms): 163 to 1,101 s each on 4 vCPUs (AMD EPYC, Intel Xeon).", "relaxations with a learned potential, and not DFT (157 atoms): 5 s on one shared H100.", "r²SCAN relaxation and single point, in our DFT code (157 atoms): 181 s on 8 vCPUs (AMD EPYC).", "single points in HSE06, DD-PBE0, HISS, with the search for lower states, in our DFT code (157 atoms): 40 s on one H100.", "HSE06 relaxation and single point, in our DFT code (157 atoms): 25 s on one H100.", "r²SCAN force constants by finite differences, in our DFT code, 2 runs (156 to 157 atoms): 230 to 258 s each on 8 vCPUs (AMD EPYC, Intel Xeon).", "the molecule F₂ in each method, with its modes, in our DFT code (2 atoms): 183 s on 8 vCPUs (AMD EPYC).", "rough r²SCAN relaxations of a search, in our DFT code (156 atoms): 44 s on 8 vCPUs (AMD EPYC).", "r²SCAN relaxation and single point, in our DFT code (156 atoms): 14 s on one H200.", "single points in HSE06, DD-PBE0, HISS, with the search for lower states, in our DFT code (156 atoms): 47 s on one H200.", "HSE06 relaxation and single point, in our DFT code (156 atoms): 18 s on one H200.", "single points in r²SCAN, HSE06, DD-PBE0, HISS, with the search for lower states, in our DFT code (156 atoms): 105 s on one H200.", "single points in HSE06, with the search for lower states, in our DFT code (156 atoms): 33 s on one H200."]}